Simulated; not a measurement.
{"formula": "CaSbO3", "space_group": "R3", "property": "large polarons", "method": {"name": "r²SCAN, by Fröhlich's model and Feynman's solution of it, from the band masses, the Born charges and the vibrations at Γ", "program": "dft", "known_error": "In our tests on six simple semiconductors and halides, the electrons' coupling lay within 20% of the value that follows from measurements in five (listed by Devreese, arXiv:cond-mat/0004497) and was half of it in CuCl (whose measured phonon we took from memory), and holes, edges of d or f bands and compounds of Pb, Bi or Po weren't tested."}, "notes": ["Spin–orbit coupling is left out. Where an edge is made of the levels of Sb, other than s levels, it can change that carrier's mass severalfold, and the other values change with the mass.", "Masses are in electron masses, at the polar phonons' energy from each band edge, and α is the Fröhlich coupling. The model leaves out short-range forces, which can trap a carrier whatever its α.", "Here k is in the reciprocal vectors of the cell that is given.", "The remaining notes are on the crystal's structure and ground state.", "The gap in r²SCAN is typically 20 to 30% too narrow, by our tests."], "caution": "Some of these results are doubtful; see the notes after them.", "values": {"electron_frohlich_coupling": null, "electron_polaron_binding_meV": null, "electron_polaron_mass_m_e": null, "hole_frohlich_coupling": null, "hole_polaron_binding_meV": null, "hole_polaron_mass_m_e": null, "mean_longitudinal_polar_phonon_meV": null}, "structure": {"cell": {"a": 5.702, "c": 14.846}, "sites": [["Ca", "3a", 0, 0, 0], ["Ca", "3a", 0, 0, 0.2727], ["Sb", "3a", 0, 0, 0.4851], ["Sb", "3a", 0, 0, 0.784], ["O", "9b", 0.0703, 0.7327, 0.5519], ["O", "9b", 0.0801, 0.3774, 0.069]], "relaxed_in": "r²SCAN", "starting_structure": "a calculated one from the Open Quantum Materials Database"}, "ground_state": {"method": "r²SCAN", "program": "dft", "energy_above_hull_meV_per_atom": 136, "magnetic_order": "none"}, "notes_on_the_results": {"notes": ["A vibration at Γ is too near zero to tell whether the crystal would distort. It lies at 31i cm⁻¹, and its kinetic energy is 51% O and 44% Sb.", "ε∞ is 4.31. What follows is for the undistorted crystal, and leaves out any vibration that stays imaginary with the long wave's own field. By the others, 1/ε∞ − 1/ε₀, as a mean over directions, is 0.242. The longitudinal polar modes that screen most lie between 13 and 84 meV. One mean stands for them only roughly. Of all this, only ε∞ counts as a value.", "Electrons, at the zone-boundary point k = (0, 0, 1.5): the conductivity mass is 0.98, and α uses ⟨√m⟩² = 0.98. Summed over the polar modes, α is 4.86, and with a mean phonon of 40 meV the length √(ħ/2mω) is 9.8 Å. The polaron is bound by 209 meV, and its mass is 3.6. None of these numbers for the electrons counts as a value, since the crystal may distort.", "Holes, at a point near k = (0.19, 0.17, 1.44): the conductivity mass is 5.1, and α uses ⟨√m⟩² = 6.3. Summed over the polar modes, α is 11.63, and with a mean phonon of 42 meV the length √(ħ/2mω) is 3.8 Å. The polaron is bound by 729 meV, and its mass is 4900. With the band's anisotropy, the coupling is taken to add to the polaron's mass as α = 15.60 would in a round band. By direction and band, the masses run from about 2.9 to 23 or more, so one mass stands for them only roughly. The polaron's binding and mass are unsure, since so strongly coupled a carrier may well trap itself and hop, which a large polaron's model doesn't describe. None of these numbers for the holes counts as a value, since the crystal may distort."]}, "run_times": {"this_property": ["r²SCAN DFPT Γ-point phonons, permittivity and Born charges with their ground state (10 atoms, 5×5×5 k-mesh, further k-points of its own for the field's response): 30 s on 16 vCPUs (Intel Xeon).", "r²SCAN single point with band energies, 2 runs (10 atoms, 4×4×4 k-mesh): 8 s (bands at 1 k-point) and 26 s (bands at 77 k-points) on 4 vCPUs (Intel Xeon).", "r²SCAN single point with band energies (10 atoms, 4×4×4 k-mesh, bands at 393 k-points): 20 s on 16 vCPUs (Intel Xeon).", "Together these used 16 vCPU-minutes."]}}